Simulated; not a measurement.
{"film": "amorphous Ga₂O₃", "defect": "one H in an oxygen vacancy", "method": "Plane-wave PAW DFT in VASP 6.6.1, with the potentials In_d, Ga_d_GW, Zn, O and H, at 450 eV, in a periodic amorphous cell of about 72 metal atoms, made self-consistent at the one k-point (¼, ¼, ¼). Each run begins with a rough one in PBEsol, which in a charged cell gives a BRMIX warning, as it starts from neutral atoms. Every run is a single point at a structure that r²SCAN relaxed in our DFT code, in a cell that a learned potential had quenched. A defect's structure is a minimum from a search about one site. It needn't be the lowest there, nor its charge the stable one. The cell has one defect for about 100 O, and a uniform background cancels any charge. Its O are matched to the perfect film's by the least movement, which also names any vacant site, and a distance from the defect is from the nearest of that site and its H. r²SCAN and LAK are meta-GGAs, and HSE06 is a screened hybrid. A quadrupole coupling, as NMR sees it, is C_Q = eQV_zz/h, where V_zz is the largest principal value in size of the electric field gradient at the nucleus, with the atoms at rest and no spin. η is that tensor's asymmetry, from 0 to 1, and near 1 the sign of C_Q means little. Q is 2.85783 for ²H, −25.58 for ¹⁷O, 772 for ¹¹⁵In, 107 for ⁷¹Ga and 122 for ⁶⁷Zn, in mb (Pyykkö, Mol. Phys. 116, 1328, 2018), the last good to 8%. The cores are frozen, so their polarisation is left out. The atoms described are any H, any hydroxyl's O, the nearest metal to any H on metal and, where electrons are trapped, the nearby metal or pair of metals whose spheres gain most s electrons in r²SCAN. Beside an H, those must also match the metals that hold the electrons in our DFT code. If that leaves no O or no metal, the most changed one is added, which is that within 4 Å whose 1s level the defect moves most, up or down. In, Ga and Zn count as bonded to O within 2.65, 2.35 and 2.5 Å, and to H within 2.45, 2.2 and 2.25, and H to O within 1.3.", "film's_making": "The film is modelled by 8 cubic, periodic and stoichiometric cells of 180 atoms, with no surface and no hydrogen of their own. A learned potential cooled each from a melt, at 10 K/ps from 1,900 to 700 K, at no pressure. r²SCAN relaxed the cells to zero pressure, though a cube keeps a shear stress of about 1 GPa, and aged them: it put a vacancy (neutral, and +2) or a proton at each O, or a hydride beside each metal atom, relaxed, undid that and relaxed again, and kept any form that was over 0.04 eV lower with no O–O or metal–metal bond. A wider search can still find lower ones. A sputtered or ALD film isn't made so, and its structure may differ.", "known_errors": "Against PySCF's r²SCAN with all electrons in 11 small molecules, the gradients at In, Ga and Zn were on average 10 to 12% too small with the usual potentials, and 2 to 4% with semicore ones, which free the next s and p shells. With either they were about 4% too small at O, and 3% too large at H. In four cells of amorphous InGaZnO₄, semicore potentials raised In's by 10%, Ga's by 9% and Zn's by 4%. No value here is corrected for that. In five defects' cells with the usual potentials, a cutoff of 600 eV or four k-points moved an element's in r²SCAN by under 1% on average. No larger cell was tried, and no second code has repeated a film.", "lab_check": "Against seven measured couplings of Zn, Ga and O in crystalline oxides and hydroxides, r²SCAN's median miss was 20%, which misses our bar of 15%, LAK's 20% and HSE06's 18%. r²SCAN's were 20 to 26% too small at three Ga, 43% at the one Zn, and up to 17% too large at three O. With semicore potentials, which we tried afterwards, its median miss was 18%. We found none at In or H, or in a film.", "series": "Quadrupole couplings: single H atoms in oxygen vacancies in amorphous Ga₂O₃", "cell": {"name": "cell 2, site 154", "atoms_with_no_defect": "Ga72 O108", "side_Å": 12.88, "film's_density_g/cm³": 5.26}, "charge": "−1", "hydrogen_is": "H on metal", "metals_about_the_vacant_site_in_the_perfect_film": "Ga3", "atoms_within_4_Å_of_the_defect_or_described_below,_by_their_numbers_in_this_cell,_xyz_in_Å": "the vacant site: -0.23 -0.34 -0.07; H 179: 0.00 0.00 0.00; Ga 46: 0.11 -0.38 1.68; Ga 16: -0.53 0.94 -1.41; O 120: -1.86 -0.60 -1.53; O 92: -1.12 -1.82 1.45; Ga 61: -2.29 -1.54 0.03; O 154: 0.51 2.38 -0.68; O 98: 1.57 0.84 1.82; O 100: -1.21 0.67 2.49; Ga 37: 1.62 2.32 0.77; O 125: 0.47 0.61 -2.98; O 119: -2.20 1.91 -1.54; O 111: 1.52 -1.55 2.50; O 87: -1.82 -3.13 -0.97; O 155: -3.48 0.06 0.75; Ga 59: -2.80 1.40 1.80; O 164: 0.23 3.02 1.99; O 161: 3.21 1.71 -0.43; Ga 56: 2.84 -0.24 2.50; Ga 35: 1.44 -2.97 -2.30; Ga 70: 0.46 -1.10 -3.77; Ga 4: -3.27 0.41 -2.34; Ga 26: -2.33 -2.45 -2.64", "about_this_form": ["A wider search in r²SCAN has since found a lower form at this site and charge.", "Its H is bonded as at charge +1, and metals nearby trap the two further electrons. Except in Ga-rich films with no In, such forms nearly always lie over their site's form at +1 in HSE06, even with the Fermi level at the conduction edge."], "nuclei": [{"nucleus": "²H of atom 179", "is": "an H on metal", "neighbours_(and_how_many_O_each_metal_has)": "Ga at 1.72 Å (4 O), Ga at 1.78 Å (4 O); nearest O at 2.48 and 2.53 Å", "C_Q_MHz": {"r²SCAN": 0.079, "LAK": 0.082, "HSE06": 0.083}, "η": {"r²SCAN": 0.04, "LAK": 0.05, "HSE06": 0.02}}, {"nucleus": "¹⁷O of atom 155", "is": "the most changed O within 4 Å", "neighbours_(and_how_many_O_each_metal_has)": "Ga at 1.83 Å (4 O), Ga at 1.85 Å (4 O), Ga at 2.12 Å (5 O)", "from_the_defect_Å": 3.38, "in_the_perfect_film": "Ga at 1.79 Å (4 O), Ga at 1.79 Å (4 O)", "moved_from_there_Å": 0.7, "in_the_perfect_film_in_r²SCAN": {"C_Q_MHz": 4.61, "η": 1.0}, "C_Q_MHz": {"r²SCAN": 4.89, "LAK": 4.56, "HSE06": 5.07}, "η": {"r²SCAN": 0.49, "LAK": 0.49, "HSE06": 0.51}}, {"nucleus": "⁷¹Ga of atom 46", "is": "the nearest metal to an H on metal", "neighbours": "O at 1.87, 1.91, 1.91 and 2.01 Å; H at 1.72 Å; nearest metal Ga at 2.86 Å", "from_the_defect_Å": 1.72, "in_the_perfect_film": "O at 1.85, 1.89, 1.92, 1.92 and 2.02 Å; nearest metal Ga at 2.83 Å", "moved_from_there_Å": 0.11, "in_the_perfect_film_in_r²SCAN": {"C_Q_MHz": -10.1, "η": 0.2}, "C_Q_MHz": {"r²SCAN": -15.2, "LAK": -15.1, "HSE06": -15.8}, "η": {"r²SCAN": 0.81, "LAK": 0.82, "HSE06": 0.84}}, {"nucleus": "⁷¹Ga of atom 35", "is": "a metal with a share of the trapped electrons", "neighbours": "O at 1.93, 1.96 and 2.09 Å; nearest metal Ga at 2.57 Å", "from_the_defect_Å": 3.83, "in_the_perfect_film": "O at 1.79, 1.81, 1.82 and 1.97 Å; nearest metal Ga at 2.83 Å", "moved_from_there_Å": 1.2, "s_electrons_gained_in_r²SCAN": 0.2, "in_the_perfect_film_in_r²SCAN": {"C_Q_MHz": 35.0, "η": 0.18}, "C_Q_MHz": {"r²SCAN": -30.0, "LAK": -31.5, "HSE06": -31.4}, "η": {"r²SCAN": 0.56, "LAK": 0.54, "HSE06": 0.55}}], "other_atoms_within_4_Å": {"columns": "the atom (and its neighbours), its distance from the defect in Å, C_Q in MHz in the perfect film in r²SCAN, the same here in r²SCAN, LAK and HSE06, and η here in r²SCAN", "rows": ["Ga 16 (4 O and 1 H, was 5 O) 1.78 -10.9 10.5 10.5 11.1 0.55", "O 120 (Ga4) 2.20 -1.82 2.89 2.76 2.98 0.55", "O 92 (Ga3) 2.30 4.93 6.09 5.73 6.25 0.28", "Ga 61 (5 O) 2.39 20.8 6.6 7.0 7.0 1.00", "O 154 (Ga3) 2.53 6.43 6.58 6.22 6.75 0.25", "O 98 (Ga3) 2.55 4.31 4.38 4.08 4.56 0.12", "O 100 (Ga3) 2.85 5.24 5.02 4.81 5.13 0.57", "Ga 37 (5 O) 2.94 14.8 12.9 13.1 13.3 0.29", "O 125 (Ga3) 3.08 6.27 6.15 5.75 6.35 0.24", "O 119 (Ga4) 3.29 -2.69 2.79 2.65 2.88 0.93", "O 111 (Ga3) 3.31 5.38 5.54 5.13 5.74 0.28", "O 87 (Ga3) 3.33 5.43 6.07 5.75 6.28 0.78", "Ga 59 (4 O) 3.61 22.3 -21.5 -21.5 -22.3 0.87", "O 164 (Ga3) 3.63 6.96 7.08 6.73 7.21 0.28", "O 161 (Ga3) 3.67 3.78 4.08 3.82 4.24 0.09", "Ga 56 (4 O) 3.79 19.5 -18.5 -18.4 -19.3 0.92", "Ga 70 (4 O) 3.84 22.0 9.4 8.7 9.4 0.66", "Ga 4 (5 O) 3.87 -26.9 -16.3 -16.6 -16.9 0.95", "Ga 26 (5 O) 3.93 6.7 -13.0 -13.2 -13.7 0.54"]}, "run_times": ["r²SCAN ground state, with core levels and field gradients, in VASP, 2 runs (180 atoms): 594 to 801 s each on 16 vCPUs (AMD EPYC).", "LAK ground state, with core levels and field gradients, in VASP (180 atoms): 539 s on 16 vCPUs (Intel Xeon).", "HSE06 ground state, with core levels and field gradients, in VASP (180 atoms): 2,904 s on 16 vCPUs (Intel Xeon)."]}